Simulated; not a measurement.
{"formula": "Y3Mg5", "space_group": "Cmmm", "property": "surface energy and work function", "of": {"face": "(1 1 0)", "termination": "half a plane of Mg, with YMg at 1.52 Å beneath it as cut"}, "method": {"name": "r²SCAN on a slab", "program": "dft", "known_error": "In our r²SCAN tests, work functions were 0.2 eV too low on average and up to 0.7 (37 faces of 16 crystals), and five elements' mean surface energies within 21% of measurement; compounds' are untested."}, "notes": ["The surface stress is rough: in our test on one face of a metal, it went from 0.8 to 1.9 N/m with the mesh and the thickness.", "The cut leaves half of one plane on each side, and a face that ends in a whole plane can have very different values.", "The cut breaks 20.6 Y–Mg (3.17 to 3.63 Å) and 14.7 Mg–Mg (3.23 to 3.71 Å) bonds per nm², for the two new faces together.", "The slab is bare and stoichiometric. A learned potential (PET-OMat) chose its cut and starting positions, from which r²SCAN relaxed it. A reconstruction may have been missed, and no other thickness was tried."], "values": {"surface_energy_J_per_m2": 1.01, "work_function_eV": 3.45, "tensile_surface_stress_averaged_over_directions_N_per_m": 0.4, "outer_atoms_move_out_from_slab_middle_A": {"Mg": {"least": -0.48, "greatest": -0.06}}}, "structure": {"cell": {"a": 7.707, "b": 10.566, "c": 5.206}, "sites": [["Y", "2a", 0, 0, 0], ["Y", "4j", 0, 0.2602, 0.5], ["Mg", "2b", 0.5, 0, 0], ["Mg", "4e", 0.25, 0.25, 0], ["Mg", "4h", 0.2519, 0, 0.5]], "relaxed_in": "r²SCAN", "starting_structure": "a calculated one from the Alexandria database", "slab": {"atoms": 48, "thickness_A": 18.7, "surface_cell": {"a": 6.54, "b": 10.41, "gamma": 90.0}}}, "ground_state": {"method": "r²SCAN", "program": "dft", "energy_above_hull_meV_per_atom": 22, "magnetic_order": "none"}, "notes_on_the_results": {"notes": ["Another cut of this face gives 1.02 J/m², as the mean of its two sides."]}, "run_times": {"this_property": ["The learned potential PET-OMat, first guess at the structure, which DFT may not use (8 atoms): 8 s on 4 vCPUs (AMD EPYC).", "The learned potential PET-OMat, screening and relaxations of candidate slabs, 3 runs (at most 112 atoms): from 28 s (1 face) to 2.0 min (12 faces) on 16 vCPUs, summing to 3.5 min.", "r²SCAN relaxation in a fixed cell, 4 runs (cell with vacuum): from 26 s (24 atoms, 36 k-points, 4 steps) to 76 s (48 atoms, 24 k-points, 6 steps) on 16 vCPUs (AMD EPYC), summing to 2.8 min.", "r²SCAN single point, 8 runs: from 6 s (8 atoms, 1,053 k-points) to 59 s (48 atoms, 54 k-points, cell with vacuum) on 16 vCPUs, summing to 4.1 min.", "Together these used 2.8 vCPU-hours.", "These runs were for 4 cuts of its faces together."]}}